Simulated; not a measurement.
{"formula": "CoPt(NH3)4(C2O4)2·4H2O", "space_group": "I222", "property": "magnetic ground state among collinear orders", "method": {"name": "r²SCAN+U+rVV10 (U = 2.3 eV on Co)", "program": "dft", "known_error": "On oxides and halides with a U in our tests, it told rightly whether a magnet has a net moment or is an antiferromagnet in 158 of 184, missed measured ordered moments by 0.3 μB on average, and gave an order to 10 of 11 that really have none. Its competing phases and elements may have used any of our builds. Put on one zero, their energies agreed within 0.13 meV per atom in nine of ten, but about one magnetic run in fifty ended in another state."}, "notes": ["The moments are spins alone, and a site's is that within a sphere whose radius is about 0.4 of its atom's shortest bond.", "The values with spin–orbit coupling rest on a further run, with no atom moved and the spins started along c. All the others leave it out.", "In our tests on oxides, the gap in r²SCAN with a U missed measured ones by 0.5 eV on average, and was about as often too wide as too narrow.", "With spin–orbit coupling a gap in r²SCAN+U+rVV10 is usually too narrow, so it needn't be nearer the real one than the gap without."], "caution": "Some of these results are doubtful; see the notes after them.", "values": {"magnetic_order": "ferromagnetic", "kind_of_order_is_decided_in_this_method": false, "net_moment_μB_per_formula_unit": 3.0, "magnetisation_T": 0.092, "site_moments_μB": {"Co": 2.6}, "with_spin_orbit": {"sizes_of_spin_moments_μB": {"Co": 2.6}, "net_spin_moment_μB_per_formula_unit": 3.0}, "without_it_on_the_same_k_points": {"sizes_of_spin_moments_μB": {"Co": 2.6}, "net_spin_moment_μB_per_formula_unit": 3.0}, "list_of_orders": [{"order": "spins opposed in half of the Co–Co pairs at 7.08 Å and half at 9.05 Å", "energy_meV_per_magnetic_atom": -0.3}, {"order": "spins opposed in all of the Co–Co pairs at 7.08 Å and half at 9.05 Å", "energy_meV_per_magnetic_atom": -0.3}, {"order": "parallel spins", "energy_meV_per_magnetic_atom": 0}, {"order": "spins opposed in none of the Co–Co pairs at 7.08 Å and all at 9.05 Å", "energy_meV_per_magnetic_atom": 0.0}]}, "structure": {"cell": {"a": 7.085, "b": 7.077, "c": 15.076}, "sites": [["N", "8k", 0.2074, 0.0025, 0.405], ["H", "8k", 0.0056, 0.3895, 0.3138], ["H", "8k", 0.1395, 0.4983, 0.5541], ["H", "8k", 0.1491, 0.0182, 0.3434], ["H", "8k", 0.2007, 0.387, 0.9125], ["H", "8k", 0.2124, 0.3821, 0.0959], ["Co", "2a", 0, 0, 0], ["Pt", "2c", 0, 0, 0.5], ["C", "8k", 0.0061, 0.11, 0.1821], ["O", "4e", 0.2834, 0, 0], ["O", "4j", 0, 0.5, 0.3533], ["O", "8k", 0.0039, 0.1899, 0.1068], ["O", "8k", 0.0176, 0.1884, 0.2555]], "relaxed_in": "r²SCAN+U+rVV10 (U = 2.3 eV on Co)", "starting_structure": "a calculated one from the Open Quantum Materials Database"}, "ground_state": {"method": "r²SCAN+U+rVV10", "program": "dft", "energy_above_hull_meV_per_atom": 47}, "notes_on_the_results": {"notes": ["By their coarse meshes of k-points, the list's energies can be several meV off.", "The magnetic order is undecided, since the lowest states are too close to rank with confidence. One of them has opposed spins and no net moment, and the values are for another. The spins lie 7.1 Å or more apart and hardly couple, so they would be paramagnetic at all but the lowest temperatures.", "No state is clearly lower than this one, of those found from six collinear starts. The list's distances and energies, per Co, are from rougher runs with fewer k-points, on the structure relaxed from parallel spins. With the full k-points, and relaxed only where that promised a gain, the best other state lies 0.3 meV per Co lower. That is so slight that parallel spins are shown by convention. The list leaves out the state without moments, which lies at +2445.", "The electrons with a U may settle in several states, and this is the lowest that a search found in this cell."]}}